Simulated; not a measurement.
{"formula": "In3AlP4", "space_group": "P-43m", "property": "band gap", "method": {"name": "HSE06, without phonons or spin–orbit coupling, but for the values that name the coupling", "program": "dft", "known_error": "In our tests on 150 semiconductors to which it gave 1 to 4 eV, HSE06 missed the measured gap by 0.3 eV on average, and was up to about 1 eV too narrow in ionic ones."}, "structure": {"cell": {"a": 5.793}, "sites": [["In", "3c", 0, 0.5, 0.5], ["Al", "1a", 0, 0, 0], ["P", "4e", 0.2385, 0.2385, 0.2385]], "relaxed_in": "r²SCAN", "starting_structure": "a calculated one from the Alexandria database"}, "values": {"band_gap_eV": 2.01, "gap_type": "direct", "valence_top_at": "Γ", "conduction_bottom_at": "Γ", "least_direct_gap_eV": 2.01, "band_gap_with_spin_orbit_eV": 1.98}, "measured": ["Measured on AlIn3P4 (alloy, P63mc): band gap 2.05 eV (nanostructure, 300 K, cathodoluminescence)."], "ground_state": {"method": "r²SCAN", "program": "dft", "energy_above_hull_meV_per_atom": 9, "band_gap_eV": 1.69, "magnetic_order": "none"}, "notes_on_the_results": {"notes": ["The gap with spin–orbit coupling is HSE06's, less the 0.03 eV that the coupling takes from the gap in r²SCAN on this structure."]}, "run_times": {"this_property": ["HSE06 single point with band energies (8 atoms, 54 k-points, bands at 1 k-point): 11 s on 16 vCPUs (AMD EPYC).", "r²SCAN+SOC single point with band energies (8 atoms, 54 k-points, with a search for the band edges): 38 s on 16 vCPUs (Intel Xeon).", "Together these used 13 vCPU-minutes.", "Of these, the runs added for a study of the band edges with spin–orbit coupling used 10 vCPU-minutes."]}}